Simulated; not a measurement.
{"formula": "CaSO4·2H2O", "space_group": "C2/c", "property": "lattice thermal conductivity", "of": {"temperature_K": 300}, "method": {"name": "harmonic phonons by finite displacements in r²SCAN+rVV10", "program": "Our DFT code for the forces and phonopy 4.13 for the interpolation, with our own scripts for the force constants and sums", "known_error": "In our tests of r²SCAN, 11 of 136 crystals with a measured structure had an imaginary mode, and in 7 crystals whose lowest mode was at 20i to 73i cm⁻¹, VASP's lay within 9 cm⁻¹ of it."}, "notes": ["Wavevectors q are in the reciprocal axes of the conventional cell. After ≡ comes the shortest equivalent one.", "The remaining notes are on the crystal's structure and ground state.", "The gap in r²SCAN+rVV10 is typically 20 to 30% too narrow, by our tests."], "structure": {"cell": {"a": 5.602, "b": 15.268, "c": 6.236, "beta": 116.23}, "sites": [["Ca", "4e", 0, 0.174, 0.25], ["H", "8f", -0.0216, 0.4248, 0.0391], ["H", "8f", 0.2455, 0.4975, 0.5171], ["S", "4e", 0, 0.8303, 0.25], ["O", "8f", 0.1502, 0.2259, 0.6576], ["O", "8f", 0.1842, 0.1157, 0.9531], ["O", "8f", 0.2112, 0.4352, 0.521]], "relaxed_in": "r²SCAN+rVV10", "starting_structure": "a calculated one from the Materials Project"}, "values": {"conductivity_W_per_m_K": null}, "ground_state": {"method": "r²SCAN+rVV10", "program": "our DFT code", "energy_above_hull_meV_per_atom": 19, "magnetic_order": "none"}, "notes_on_the_results": {"notes": ["No conductivity was calculated, since the Boltzmann equation needs every phonon to be real.", "There are imaginary modes at 6 of the 6 wavevectors that were calculated. The lowest calculated mode is 103i cm⁻¹ at the zone-boundary point q = (1, 0, 0) ≡ (0, 1, 0). It has 52% of its kinetic energy on O, 23% on H and 18% on Ca. H moves furthest. So the crystal would distort at 0 K, unless zero-point motion prevents it. Heat can make such a structure stable, which harmonic phonons can't show.", "The remaining notes are on the crystal's structure and ground state.", "Another structure of this formula, a measured one (COD 2300258) in space group C2/c too but with its atoms arranged differently, lies 17 meV per atom below the crystal."]}, "run_times": {"this_property": ["Our DFT code, r²SCAN+rVV10 single point (24 atoms, 48 k-points): 11 s on 4 vCPUs (AMD EPYC).", "Our DFT code, r²SCAN+rVV10 single point, 167 runs: from 4 s (24 atoms, 48 k-points) to 19 s (48 atoms, 24 k-points) on 16 vCPUs (AMD EPYC), summing to 32 min.", "Our DFT code, r²SCAN DFPT permittivity and Born charges with their ground state (24 atoms, 40 k-points, further k-points of its own for the field's response): 15 s on 16 vCPUs (AMD EPYC).", "phonopy, phonon spectrum and thermal properties from given force constants (24 atoms): 15 s on 4 vCPUs (AMD EPYC).", "phonopy, phonon density of states from given force constants (24 atoms): 7 s on 4 vCPUs (AMD EPYC).", "Together these used 8.7 vCPU-hours."]}}